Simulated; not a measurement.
{"formula": "MgZrPd2Bi2", "space_group": "I-42d", "property": "electric field gradients and quadrupole couplings", "method": {"name": "r²SCAN", "program": "dft", "known_error": "These runs use's own PAW data, which differ from the ground state's."}, "notes": ["Spin–orbit coupling is left out, which can move the gradients at and beside Bi. In our tests it moved some heavy elements' by next to nothing, and Bi's in Bi₂Se₃ by over half."], "caution": "Some of these results are doubtful; see the notes after them.", "structure": {"cell": {"a": 6.465, "c": 12.996}, "sites": [["Mg", "4a", 0, 0, 0], ["Zr", "4b", 0, 0, 0.5], ["Pd", "8d", 0.2623, 0.25, 0.125], ["Bi", "8c", 0, 0, 0.2454]], "relaxed_in": "r²SCAN", "starting_structure": "a calculated one from the Open Quantum Materials Database"}, "values": {"sites": {"Mg": {"Vzz_1e21_V_per_m2": 0.09, "asymmetry": 0.0, "isotope": "25Mg", "quadrupole_coupling_size_MHz": 0.42, "highest_NQR_line_MHz": 0.126}, "Zr": {"Vzz_1e21_V_per_m2": -0.37, "asymmetry": 0.0, "isotope": "91Zr", "quadrupole_coupling_size_MHz": 1.56, "highest_NQR_line_MHz": 0.469}, "Pd": {"Vzz_1e21_V_per_m2": null}, "Bi": {"Vzz_1e21_V_per_m2": -18.0, "asymmetry": 0.7, "Vzz_axis": "at right angles to c", "isotope": "209Bi", "quadrupole_coupling_size_MHz": 184, "highest_NQR_line_MHz": 29.3}}}, "ground_state": {"method": "r²SCAN", "program": "dft", "energy_above_hull_meV_per_atom": 0, "magnetic_order": "none"}, "notes_on_the_results": {"notes": ["The gradients are for atoms at rest. Vzz is the tensor's principal value of largest size. A coupling is the size of eQVzz/h, for the isotope's tabulated quadrupole moment Q (Stone, IAEA, INDC(NDS)-0833, 2021, and for Bi arXiv:2503.19488).", "In 10²¹ V/m², Vzz comes out as +3.15 (asymmetry 0.46) at Pd. That isn't given as a value, since it's what is left of large parts that cancel, on which our codes have disagreed.", "By Löwdin's projections in the DFT code, Bi's p orbital along the axis of Vzz holds 1.31 electrons, and the two across it 1.31 each on average. These counts move charge from anions to cations, so they compare only between sites with like neighbours, and to about 0.03 electron. In our tests an imbalance of under 0.2 electron followed the gradient poorly.", "At Mg and Zr, a coarser mesh of k-points may change the gradient by up to a quarter, or by 0.04 × 10²¹ V/m² where it is small.", "The remaining notes are on the crystal's structure and ground state.", "The ground state's bands, in r²SCAN, touch or overlap only slightly, and that functional can close a real gap."]}, "run_times": {"this_property": ["r²SCAN single point with electric field gradients (12 atoms, 800 k-points): 2.5 min on 4 vCPUs (Intel Xeon).", "r²SCAN single point with electric field gradients on a coarser k-mesh as a check (12 atoms, 392 k-points): 85 s on 4 vCPUs (Intel Xeon).", "r²SCAN single point (12 atoms, 147 k-points): 22 s on 4 vCPUs (AMD EPYC).", "Together these used 17 vCPU-minutes."]}}